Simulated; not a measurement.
{"formula": "ZrPdGa", "space_group": "P-6m2", "property": "optical response and colour of a metal", "method": {"name": "r²SCAN", "program": "dft", "known_error": "In our tests on 21 metals, its reflectance near 633 nm missed the measured one by 4 percentage points in the median, but by 19 to 28 in copper, TiN and AuAl₂, and in an earlier test by 38 in VN."}, "notes": ["The spectrum is that of independent particles, without local fields or spin–orbit coupling. The free electrons' damping isn't calculated, but taken as 0.1 eV. The transitions between bands are smeared by 0.1 eV, and their lifetimes, which would smooth peaks and dips, are left out.", "A reflectance is a flat surface's at normal incidence, and the colour is that of its mirror reflection in daylight. They and ε are means over polarisations. The film is free-standing and has that mean ε, and the sunlight is AM1.5G. The sphere is far smaller than the wavelength, and a value for a range is a mean over photon energy.", "These are the figures of the magnetic order that is given, and can change much with that order. The plasma energy and colour can be far off if the moments are false.", "The lowest plasmon is taken as the first energy at which ε₁ rises through zero with an ε₂ under 2, or under 5 if that zero is sharp. The strongest peak of energy loss can lie far higher. Over 8 eV ε₁ often grazes zero, so the plasmon can be many eV wide, and another zero could have counted. Its energy hasn't been tested against measurement."], "caution": "The crystal's structure or ground state is in some doubt; see the notes after the results.", "values": {"unscreened_plasma_energy_of_free_electrons_eV": 4.54, "least_unscreened_plasma_energy_over_polarisations_eV": 3.17, "polarisation_of_plasmon_and_onset": "along c", "lowest_plasmon_eV": 12.99, "interband_onset_eV": null, "reflectance_percent": {"450 nm": 48, "550 nm": 50, "633 nm": 51, "650 nm": 52}, "permittivity_at_633_nm": {"ε1": 3.5, "ε2": 14}, "interband_ε2": {"0.5 eV": 38, "0.75 eV": 36, "1 eV": 28, "1.25 eV": 25, "1.5 eV": 17, "2 eV": 14, "3 eV": 15, "5 eV": 12}, "colour_CIELAB": {"L*": 76, "a*": 0, "b*": 1, "C*": 1}, "sunlight_absorbed_by_an_opaque_piece_percent": 43, "daylight_through_a_10_nm_film_percent": 27, "width_of_hyperbolic_range_eV": 0.0, "absorption_of_a_small_sphere_in_water_um2_per_um3": {"400 to 700 nm": 15, "700 to 1350 nm": 5.4}, "mean_interband_ε2_from_800_to_2500_nm": 28}, "structure": {"cell": {"a": 4.405, "c": 3.1}, "sites": [["Zr", "1a", 0, 0, 0], ["Pd", "1d", "1/3", "2/3", 0.5], ["Ga", "1f", "2/3", "1/3", 0.5]], "relaxed_in": "r²SCAN", "starting_structure": "a calculated one, made by putting other elements into a structure from the Materials Project or the Crystallography Open Database and relaxing it with the learned potential PET-OMat"}, "ground_state": {"method": "r²SCAN", "program": "dft", "energy_above_hull_meV_per_atom": 60, "magnetic_order": "antiferromagnetic", "kind_of_order_is_decided_in_this_method": false}, "notes_on_the_results": {"notes": ["The free electrons' plasma energy is 4.54 eV (3.3 across c and 6.4 along c). The plasmon is given for light polarised along c, where the crystal conducts best. That polarisation's ε₁ first rises through zero at 2.62 eV, but with an ε₂ of 11 that is too damped to count as a plasmon. The lowest zero that is sharp, or has little loss, is the plasmon at 12.99 eV.", "Up to 8 eV, the mean ε₂ of the transitions between bands has local peaks of 17 at 2.3 eV and 13 at 5.4 eV. For light polarised along c, the ε₂ of the transitions between bands is already over 1 at 0.3 eV, the lowest energy that is looked at, so no onset is given. A clear window, in which it stays under 1 just above the plasmon, is looked for only where the plasmon lies under 5 eV.", "At 633 nm, by axis, ε is 8.8 + 17i across c and −7.1 + 9.6i along c. Depending on the polarisation, it reflects 46% across c and 61% along c, a contrast of 15 points.", "Between 0.5 and 5 eV, a small sphere of it in water absorbs with its most prominent peak at 3.68 eV, where its cross-section for each volume is 39 μm² per μm³ and ε is −0.37 + 8.7i for the polarisation that absorbs most. The sphere's plasmon needs ε₁ near −3.5 and a small ε₂.", "From 0.58 eV to 2.62 eV, ε₁ is negative for one polarisation and positive for another, and that is the widest of several such stretches. But to count as hyperbolic it has to be larger in size than ε₂ in both, and no such range is 0.05 eV wide. Within that stretch it comes nearest at 2.00 eV, where ε is 9.1 + 17i across c and −6.0 + 9.7i along c.", "The remaining notes are on the crystal's structure and ground state.", "The crystal lies 60 meV per atom above another structure of this formula, one built by analogy with a form of HfPdGe, in space group P2_1/m.", "The magnetic order is undecided, since the lowest states are too close to rank with confidence. DFT often gives a metal weak moments that the real one lacks, so this one's may not be real."]}, "run_times": {"this_property": ["r²SCAN single point with independent-particle optics (6 atoms, 2,688 k-points, 96 bands, k·p interpolation between the k-points, spin-polarised): 3.5 min on 16 vCPUs (Intel Xeon)."]}}